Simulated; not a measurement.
{"title": "First ligand exchange, on amorphous Si₃N₄ with 4.3 NH₂ and 4.3 NH per nm²: SiH₃(NiPr₂) binds at N–H and loses NiPr₂ as HNiPr₂", "sort": "first ligand exchange", "process": "Steps of this sort occur in a precursor's half-cycle of atomic layer deposition. These molecules and this surface are one of many combinations that were calculated for comparison, and need not be a working process.", "equation": "N–H* + SiH₃(NiPr₂) → N–SiH₃* + HNiPr₂", "notation": "A star marks what is bound to the surface. NiPr₂ is diisopropylamido.", "surface": "amorphous Si₃N₄ with 4.3 NH₂ and 4.3 NH per nm²", "molecules": ["SiH₃(NiPr₂), (diisopropylamino)silane (DIPAS)", "HNiPr₂, diisopropylamine"], "series": [{"series": "on several surfaces: SiH₃(NiPr₂) binds at X–H and loses NiPr₂ as HNiPr₂", "what_changes": "the surface", "here": "amorphous Si₃N₄ with 4.3 NH₂ and 4.3 NH per nm²"}], "method": {"slab": "The slab was cut from a glass that learned NEP potentials quenched from the melt, and that r²SCAN+rVV10 relaxed to zero stress. Its lower part is held, and the cut bonds there are capped with H. The learned PET-MAD-S 1.6 annealed both the glass and the slab's top, and r²SCAN+rVV10 then chose among several forms. This is one patch of 1.2 nm² of one glass, whose sites differ from each other and from other patches'. Its top has tetrahedra that share an edge, which may be unusually reactive. For this record DFT relaxed all but the 39 held atoms of the slab's 105 (Si₃₁N₄₆H₂₈), in a periodic cell of 10.73 by 10.87 Å at 87° (1.16 nm²) that is 27.5 Å high. Any DFT that went into making the slab beforehand, as for its lattice constants, was done in our DFT code, another plane-wave PAW code.", "dft": "Plane-wave PAW DFT in VASP 6.6.1, with a cutoff of 500 eV, the Γ point alone, Gaussian smearing of 0.01 eV and a dipole correction. Each gas is one molecule in a box, at the same cutoff. The PAW datasets are VASP's C_GW_new, H_GW, N_GW_new and Si, whose projectors are applied in real space on slabs. Structures were converged on r²SCAN+rVV10's own forces, to 0.03 eV/Å unless a doubt says otherwise, by our optimiser, in which a learned potential only chooses the next point. Each energy is then a single point from a fresh start, with its total moment held at a whole number. Where a closed shell on a slab had orbitals that polarise easily, or a narrow gap, a start with opposed moments was tried too, and a triplet if that won, if the gap was narrow or, in r²SCAN+rVV10, if one atom had filled and empty levels close together. A molecule with a small gap was tried at other total moments. Other methods began from r²SCAN+rVV10's moments, and on a slab kept an open shell's total. The lowest state is given, and that search can miss a lower one. The values in HSE06-D3(BJ), rev-vdW-DF2 and RPBE are such single points on r²SCAN+rVV10's structures, and not those methods' own minima or saddles. RPBE has no dispersion term, so can put a state that dispersion binds, as it does a large adsorbed molecule, far too high. Short launches in RPBE start each run, seed its spins, and print the charges of r²SCAN+rVV10's orbitals, which they then hold still. Their energies and forces, of which VASP can warn, aren't used.", "search": "Paths were searched with the potential PET-MAD (PET-MAD-S 1.6, learned from r²SCAN without spin), with D3(BJ) added. From 7 choices of reacting atoms it relaxed 224 poses with the bonds half made, tried to climb from 32 of them to saddles, and drove the bonds from 20 other starts, and found 49 paths, repeats included. The choices were of these sorts: at an NH₂ bonded to one Si, with that group's own hydrogen; at an NH bonded to two Si, with that group's own hydrogen; at an NH₂ bonded to one Si, whose proton is passed on by an NH₂ bonded to one Si; at an NH₂ bonded to one Si, whose proton is passed on by an NH bonded to two Si. A second learned potential made 179 further searches for saddles and relaxed 200 poses of the adsorbed gas. 9 of the lowest paths were then tried in DFT. The record gives one that runs downhill from the gas if there is one, and otherwise the lowest, preferring those without side reactions. Each saddle has a negative curvature in DFT, and was followed down on both sides. A lower path, or another reaction altogether, may exist. Any barrier between the gas and the path's start wasn't searched for in DFT.", "zero_point_terms": "They are harmonic, from the vibrations of 13 atoms at and around the reacting bonds, with all the others held. Each is for r²SCAN+rVV10's own states, and needn't suit a method whose value is between others. None is given for a value whose free molecule isn't wholly among those atoms. DFT's are from central differences of 0.03 Å, which soften the turning of an X–H, so that a free H₂'s or HF's reads up to about 200i cm⁻¹. "}, "known_errors": ["This sort of step missed our check against measurements. Against 4 measured apparent activation energies, of silanes with silica's OH and of water with Al–CH₃, with zero-point terms added, r²SCAN+rVV10 was off by 0.27 eV on average (31% of their mean size), and too low in 2. On the same structures the error was 0.26 eV (30%) in HSE06-D3(BJ), 0.28 eV (33%) in rev-vdW-DF2, 0.48 eV (56%) in RPBE. Of 5 differences over 0.3 eV between those cases, r²SCAN+rVV10 had the right sign in 3, and was off by 0.45 eV (55%) on average. One reference was measured in supercritical CO₂, and one is our slope through two measured rates. No barrier of a metal precursor, or on a nitride, was checked. As a rough test of energies, one molecule's ligand exchanges in r²SCAN+rVV10 released this share of a whole cycle's measured heat, which includes the film's condensation: 72% for Al₂O₃. These checks, and any counts of repeated searches, are from calculations in our DFT code, another code. On our DFT code's structures for 81 cases, VASP's barriers and energies differed from that code's by a mean 0.016 eV in r²SCAN+rVV10 (1.4% of their mean size), by 0.009 eV or less in HSE06-D3(BJ) and RPBE (under 1%), and by 0.031 eV in rev-vdW-DF2 (3%). In the 38 quickest of 64 cases that were repeated whole, r²SCAN+rVV10's values differed by a median 0.013 eV (1%). But three of those searches ended with another path or site, and had values up to fourfold, or 1.5 eV, apart.", "In 97 random steps of this kind, searched with one potential, a second search with twice the tries found a path more than 0.1 eV lower, or one with no barrier, in 16, where barriers averaged 0.9 eV. Three slower ones hadn't ended, and neither search can find a mechanism that wasn't among its routes.", "In our DFT code, a finer k-mesh moved barriers and reaction energies by under 0.01 eV on average (under 1%), and by 0.17 eV at most.", "Energies are electronic ones, extrapolated to no smearing, with no zero-point, thermal or entropy terms and no spin–orbit coupling. They hold for this slab and coverage, and the slab's size wasn't varied for this case."], "reacting_bonds": {"site_and_mechanism": "at an NH bonded to two Si, with that group's own hydrogen", "bonds_to_form": ["H90–N113", "Si106–N72"], "bonds_to_break": ["N72–H90"], "bonds_free_to_break_or_stay": ["Si106–N113"]}, "outcome": "Two saddles were found on the path.", "values": [{"quantity": "barrier", "definition": "The energy of saddle 2 less that of the adsorbed complex. It's the path's largest rise from a minimum to a later saddle. The path itself starts 0.13 eV above the latter, and no barrier between those two was calculated.", "eV": {"r²SCAN+rVV10": 1.2, "HSE06-D3(BJ)": 1.18, "rev-vdW-DF2": 1.15, "RPBE": 1.5}, "agreement": "The slab's 3 methods with dispersion span 0.05 eV, or 4% of r²SCAN+rVV10's value.", "zero_point_term_to_add_eV": {"r²SCAN+rVV10": -0.12}}, {"quantity": "saddle's energy from the gas", "definition": "The energy of saddle 2 less that of the reactants apart. It's negative where the saddle lies below the gas's level.", "eV": {"r²SCAN+rVV10": 0.5, "HSE06-D3(BJ)": 0.35, "rev-vdW-DF2": 0.51, "RPBE": 1.99}, "agreement": "The slab's 3 methods with dispersion agree on the sign, and span 0.16 eV, or 32% of r²SCAN+rVV10's value. RPBE, without dispersion, has the same sign as r²SCAN+rVV10."}, {"quantity": "reverse barrier", "definition": "The energy of saddle 2 less that of the path's end. It's the largest such rise on the way back from the path's end.", "eV": {"r²SCAN+rVV10": 1.43, "HSE06-D3(BJ)": 1.44, "rev-vdW-DF2": 1.37, "RPBE": 1.91}, "agreement": "The slab's 3 methods with dispersion span 0.07 eV, or 5% of r²SCAN+rVV10's value.", "zero_point_term_to_add_eV": {"r²SCAN+rVV10": -0.13}}, {"quantity": "largest rise", "definition": "Each method's own largest rise from one state to a later one, between the reactants and the products, among the states that it calculated. In r²SCAN+rVV10 it's from the adsorbed complex to saddle 2.", "eV": {"r²SCAN+rVV10": 1.2, "HSE06-D3(BJ)": 1.18, "rev-vdW-DF2": 1.15, "RPBE": 1.99}, "agreement": "The slab's 3 methods with dispersion span 0.05 eV, or 4% of r²SCAN+rVV10's value.", "zero_point_term_to_add_eV": {"r²SCAN+rVV10": -0.12}}, {"quantity": "adsorption energy", "definition": "The energy of the adsorbed complex less that of the reactants apart. It's negative where the gas binds, before it reacts. Only places near the reacting sites were searched.", "eV": {"r²SCAN+rVV10": -0.71, "HSE06-D3(BJ)": -0.83, "rev-vdW-DF2": -0.63, "RPBE": 0.49}, "agreement": "The slab's 3 methods with dispersion agree on the sign, and span 0.20 eV, or 28% of r²SCAN+rVV10's value. RPBE, without dispersion, has the opposite sign to r²SCAN+rVV10."}, {"quantity": "reaction energy", "definition": "The energy of the products apart less that of the reactants apart. It's negative where the step releases energy. The surface after was relaxed from this path's end, and may not be in its lowest form.", "eV": {"r²SCAN+rVV10": -0.5, "HSE06-D3(BJ)": -0.61, "rev-vdW-DF2": -0.49, "RPBE": -0.41}, "agreement": "The slab's 3 methods with dispersion agree on the sign, and span 0.12 eV, or 24% of r²SCAN+rVV10's value. RPBE, without dispersion, has the same sign as r²SCAN+rVV10."}, {"quantity": "reaction energy before anything leaves", "definition": "The energy of the path's end less that of the reactants apart.", "eV": {"r²SCAN+rVV10": -0.93, "HSE06-D3(BJ)": -1.09, "rev-vdW-DF2": -0.86, "RPBE": 0.08}, "agreement": "The slab's 3 methods with dispersion agree on the sign, and span 0.23 eV, or 25% of r²SCAN+rVV10's value. RPBE, without dispersion, has the opposite sign to r²SCAN+rVV10."}, {"quantity": "desorption energy of what leaves", "definition": "The energy of the products apart less that of the path's end. It includes the surface's relaxation afterwards, and no barrier to it was searched for.", "eV": {"r²SCAN+rVV10": 0.43, "HSE06-D3(BJ)": 0.48, "rev-vdW-DF2": 0.37, "RPBE": -0.5}, "agreement": "The slab's 3 methods with dispersion agree on the sign, and span 0.11 eV, or 26% of r²SCAN+rVV10's value. RPBE, without dispersion, has the opposite sign to r²SCAN+rVV10."}], "rate_constants": {"about": "log₁₀ of rates in s⁻¹ over one saddle at one site, by harmonic transition-state theory. Each takes its method's energies, and r²SCAN+rVV10's quantum vibrations of the atoms that the zero-point terms cover, with those under 50 cm⁻¹ raised to that. The spread is that of the methods with dispersion. It isn't the whole error, since tunnelling, other paths, anharmonic motion and the other atoms' entropy are left out. None is given where a barrier is too low for the theory, or from a molecule that the method binds by under 3kT. They haven't been checked against measurements, and aren't rates of growth or etching.", "tables": [{"of": "From the adsorbed complex over saddle 2. The molecule can desorb instead, so this doesn't rank gases by how readily they react.", "rates": [{"celsius": 100, "log10_per_second": {"r²SCAN+rVV10": -2.3, "HSE06-D3(BJ)": -2.0, "rev-vdW-DF2": -1.5, "RPBE": null}, "spread_in_decades": 0.8}, {"celsius": 200, "log10_per_second": {"r²SCAN+rVV10": 0.9, "HSE06-D3(BJ)": 1.1, "rev-vdW-DF2": 1.4, "RPBE": null}, "spread_in_decades": 0.5}, {"celsius": 300, "log10_per_second": {"r²SCAN+rVV10": 2.9, "HSE06-D3(BJ)": 3.0, "rev-vdW-DF2": 3.4, "RPBE": null}, "spread_in_decades": 0.5}, {"celsius": 400, "log10_per_second": {"r²SCAN+rVV10": 4.3, "HSE06-D3(BJ)": 4.4, "rev-vdW-DF2": 4.7, "RPBE": null}, "spread_in_decades": 0.4}]}, {"of": "Backwards from the path's end over saddle 2. The molecule can desorb instead, so this doesn't rank gases by how readily they react.", "rates": [{"celsius": 100, "log10_per_second": {"r²SCAN+rVV10": -5.7, "HSE06-D3(BJ)": -5.8, "rev-vdW-DF2": -4.9, "RPBE": null}, "spread_in_decades": 0.9}, {"celsius": 200, "log10_per_second": {"r²SCAN+rVV10": -2.0, "HSE06-D3(BJ)": -2.1, "rev-vdW-DF2": -1.4, "RPBE": null}, "spread_in_decades": 0.7}, {"celsius": 300, "log10_per_second": {"r²SCAN+rVV10": 0.4, "HSE06-D3(BJ)": 0.4, "rev-vdW-DF2": 0.9, "RPBE": null}, "spread_in_decades": 0.5}, {"celsius": 400, "log10_per_second": {"r²SCAN+rVV10": 2.2, "HSE06-D3(BJ)": 2.1, "rev-vdW-DF2": 2.6, "RPBE": null}, "spread_in_decades": 0.5}]}]}, "notes": ["A separate search over sites and conformers found no product of this equation alone that lies more than 0.05 eV below this path's.", "HSE06-D3(BJ)'s exact exchange is on VASP's coarser grid (PRECFOCK = Fast). "], "states": {"about": "All of these are r²SCAN+rVV10's, unless a key names another method. An atom's number is its place in the cell, and a bonded neighbour is any atom within about 1.3 times the sum of the covalent radii, which at a saddle can be a mere contact. Energies count from the surface before the step, with any arriving gas far away. An imaginary wavenumber is from DFT's curvature along a direction that the optimiser's model gave, so its size is roughly a lower limit. Stiff vibrations are the harmonic ones above 1300 cm⁻¹, of the atoms around the reacting bonds alone. A slab's gap and edges are those of the whole thin slab at its k-points, surface states and underside included, so they aren't the material's own. Where a molecule has no bound empty level, its LUMO is a state of its box. The dipole is the whole cell's, and is positive where its positive end is on top. Bader's charges are left out where their basins were doubtful, and on a slab with covalent bonds between like atoms, where their signs can mislead. Hirshfeld's are on another scale, and are usually several times smaller. ", "in_order": [{"state": "the surface before the step", "is": "a minimum", "lengths_Å": {"N72–H90": 1.01}, "stiff_vibrations_per_cm": [3557], "bonded_neighbours_Å": {"N72": "H90 1.01, Si69 1.74, Si59 1.75", "H90": "N72 1.01"}, "hirshfeld_charges_e": {"N72": -0.34, "H90": 0.1}, "gap_eV": {"r²SCAN+rVV10": 3.74, "HSE06-D3(BJ)": 4.34}, "band_edges_from_the_vacuum_eV": {"r²SCAN+rVV10": {"highest_filled": -4.52, "lowest_empty": -0.78}, "HSE06-D3(BJ)": {"highest_filled": -5.18, "lowest_empty": -0.83}}, "dipole_e_Å": 0.48}, {"state": "the arriving gas", "is": "a molecule of SiC₆H₁₇N", "lengths_Å": {"Si106–N113": 1.72}, "stiff_vibrations_per_cm": [1367, 1401, 2144, 2209, 2221, 2992, 3025], "bonded_neighbours_Å": {"Si106": "H108 1.48, H109 1.48, H107 1.49, N113 1.72", "N113": "C111 1.47, C114 1.47, Si106 1.72"}, "hirshfeld_charges_e": {"Si106": 0.33, "N113": -0.18}, "homo_lumo_gap_eV": {"r²SCAN+rVV10": 4.94, "HSE06-D3(BJ)": 5.33}}, {"state": "the adsorbed complex", "is": "a minimum off the path, the lowest that was found with the gas whole, which may lie at another site", "energy_eV": -0.71, "lengths_Å": {"Si106–N113": 1.71, "Si106–H101": 2.74, "Si106–H95": 2.83}, "stiff_vibrations_per_cm": [1369, 1415, 2132, 2182, 2229, 2999, 3018, 3561], "bonded_neighbours_Å": {"H95": "N94 1.01", "H101": "N100 1.02", "Si106": "H109 1.48, H108 1.49, H107 1.50, N113 1.71", "N113": "C111 1.47, C114 1.47, Si106 1.71"}, "hirshfeld_charges_e": {"H95": 0.1, "H101": 0.09, "Si106": 0.32, "N113": -0.18}, "gap_eV": {"r²SCAN+rVV10": 3.74, "HSE06-D3(BJ)": 4.32}, "dipole_e_Å": 0.52}, {"state": "the path's start", "is": "a minimum", "energy_eV": -0.58, "lengths_Å": {"H90–N113": 2.52, "Si106–N72": 3.34, "N72–H90": 1.01, "Si106–N113": 1.72}}, {"state": "saddle 1", "is": "a saddle", "energy_eV": 0.3, "lengths_Å": {"H90–N113": 2.18, "Si106–N72": 2.04, "N72–H90": 1.02, "Si106–N113": 1.81}, "angles_deg": {"N72–H90–N113": 99, "Si106–N113–H90": 74, "H90–N72–Si106": 99, "N113–Si106–N72": 83}, "stiff_vibrations_per_cm": [1362, 1402, 1852, 1967, 2123, 2953, 2992, 3428], "bonded_neighbours_Å": {"N72": "H90 1.02, Si69 1.81, Si59 1.82, Si106 2.04", "H90": "N72 1.02", "Si106": "H108 1.50, H107 1.53, H109 1.54, N113 1.81, N72 2.04", "N113": "C114 1.47, C111 1.47, Si106 1.81"}, "hirshfeld_charges_e": {"N72": -0.25, "H90": 0.1, "Si106": 0.28, "N113": -0.2}, "gap_eV": {"r²SCAN+rVV10": 3.05, "HSE06-D3(BJ)": 3.87}, "dipole_e_Å": -0.07}, {"state": "intermediate 1", "is": "a minimum", "energy_eV": 0.27, "lengths_Å": {"H90–N113": 2.15, "Si106–N72": 1.92, "N72–H90": 1.02, "Si106–N113": 1.84}}, {"state": "saddle 2", "is": "a saddle", "energy_eV": 0.5, "lengths_Å": {"H90–N113": 1.44, "Si106–N72": 1.86, "N72–H90": 1.19, "Si106–N113": 2.01}, "angles_deg": {"N72–H90–N113": 132, "Si106–N113–H90": 69, "H90–N72–Si106": 79, "N113–Si106–N72": 77}, "imaginary_wavenumber_per_cm": 975, "bonded_neighbours_Å": {"N72": "H90 1.19, Si69 1.80, Si59 1.81, Si106 1.86", "H90": "N72 1.19", "Si106": "H108 1.50, H107 1.50, H109 1.55, N72 1.86, N113 2.01", "N113": "C114 1.47, C111 1.48, Si106 2.01"}, "hirshfeld_charges_e": {"N72": -0.27, "H90": 0.07, "Si106": 0.29, "N113": -0.15}, "gap_eV": {"r²SCAN+rVV10": 3.56, "HSE06-D3(BJ)": 4.22}, "dipole_e_Å": 0.14}, {"state": "the path's end", "is": "a minimum", "energy_eV": -0.93, "lengths_Å": {"H90–N113": 1.02, "Si106–N72": 1.7, "N72–H90": 3.64, "Si106–N113": 3.52}, "bonded_neighbours_Å": {"N72": "Si106 1.70, Si69 1.75, Si59 1.76", "H90": "N113 1.02", "Si106": "H107 1.48, H108 1.49, H109 1.50, N72 1.70", "N113": "H90 1.02, C111 1.47, C114 1.47"}, "hirshfeld_charges_e": {"N72": -0.35, "H90": 0.08, "Si106": 0.32, "N113": -0.15}, "gap_eV": {"r²SCAN+rVV10": 3.85, "HSE06-D3(BJ)": 4.6}, "dipole_e_Å": 0.22}, {"state": "the surface after the step", "is": "a minimum", "lengths_Å": {"Si106–N72": 1.7}, "stiff_vibrations_per_cm": [2124, 2158, 2205], "bonded_neighbours_Å": {"N72": "Si106 1.70, Si69 1.75, Si59 1.77", "Si106": "H107 1.49, H108 1.49, H109 1.50, N72 1.70"}, "hirshfeld_charges_e": {"N72": -0.36, "Si106": 0.33}, "gap_eV": {"r²SCAN+rVV10": 3.81, "HSE06-D3(BJ)": 4.5}, "band_edges_from_the_vacuum_eV": {"r²SCAN+rVV10": {"highest_filled": -4.81, "lowest_empty": -1.0}, "HSE06-D3(BJ)": {"highest_filled": -5.46, "lowest_empty": -0.96}}, "dipole_e_Å": 0.29}, {"state": "the leaving gas", "is": "a molecule of C₆H₁₅N", "lengths_Å": {"H90–N113": 1.02}, "stiff_vibrations_per_cm": [1301, 1332, 1340, 1486, 2906, 3007, 3446], "bonded_neighbours_Å": {"H90": "N113 1.02", "N113": "H90 1.02, C111 1.46, C114 1.46"}, "hirshfeld_charges_e": {"H90": 0.09, "N113": -0.16}, "homo_lumo_gap_eV": {"r²SCAN+rVV10": 5.0, "HSE06-D3(BJ)": 5.44}}]}, "structures": {"about": "Positions in Å of the reacting groups and the atoms that hold them, with the vacuum along +z. The slab is periodic in its plane, so two bonded atoms may be printed a cell apart. The minima and saddles are r²SCAN+rVV10's."}, "run_times": ["search for the step's paths with the learned potential PET-MAD and D3(BJ) (130 atoms): 4,973 s on 16 vCPUs (AMD EPYC).", "first guesses at the step's saddles with the learned potential PET-MAD and D3(BJ) (130 atoms): 643 s on 16 vCPUs (AMD EPYC).", "searches for saddles and their ends with a learned potential, and not DFT, 3 runs (130 atoms): 31 to 246 s each on one shared H100.", "turning groups about their bonds, with no energies: 3 s on 4 vCPUs (Intel Xeon).", "relaxations with a learned potential, and not DFT, 2 runs (108 to 130 atoms): 30 to 40 s each on one shared H100.", "checks of the proposed structures with the learned potential PET-MAD and D3(BJ), 2 runs (130 atoms): 139 to 392 s each on 8 vCPUs (AMD EPYC).", "r²SCAN+rVV10 relaxation in VASP, with the learned potential PET-MAD choosing the steps, 10 runs (105 to 130 atoms): 221 to 536 s each on 32 vCPUs (AMD EPYC, Intel Xeon).", "r²SCAN+rVV10 single point in VASP, after a rough start in RPBE, 15 runs (105 to 130 atoms): 155 to 1,361 s each on 32 vCPUs (AMD EPYC, Intel Xeon).", "r²SCAN+rVV10 relaxation of a molecule in VASP, with the learned potential PET-MAD choosing the steps, 3 runs (22 to 25 atoms): 280 to 618 s each on 8 vCPUs (AMD EPYC, Intel Xeon).", "r²SCAN+rVV10 single point of a molecule in VASP, after a rough start in RPBE, 3 runs (22 to 25 atoms): 199 to 354 s each on 8 vCPUs (AMD EPYC).", "r²SCAN+rVV10 search for saddles and their ends in VASP, with the learned potential PET-MAD choosing the steps (130 atoms): 9,645 s on 32 vCPUs (AMD EPYC).", "search for the lowest product with the learned potential PET-MAD and D3(BJ) (130 atoms): 474 s on 16 vCPUs (Intel Xeon).", "rev-vdW-DF2 single point of a molecule in VASP, after a rough start in RPBE, 2 runs (22 to 25 atoms): 101 to 179 s each on 8 vCPUs (AMD EPYC).", "RPBE single point of a molecule in VASP, after a rough start in RPBE, 2 runs (22 to 25 atoms): 49 to 101 s each on 8 vCPUs (AMD EPYC, Intel Xeon).", "HSE06-D3(BJ) single point of a molecule in VASP, after a rough start in RPBE, 2 runs (22 to 25 atoms): 70 to 85 s each on 8 vCPUs (AMD EPYC, Intel Xeon).", "rev-vdW-DF2 single point in VASP, after a rough start in RPBE, 6 runs (105 to 130 atoms): 122 to 191 s each on 16 vCPUs (AMD EPYC, Intel Xeon).", "RPBE single point in VASP, after a rough start in RPBE, 6 runs (105 to 130 atoms): 100 to 167 s each on 16 vCPUs (AMD EPYC).", "HSE06-D3(BJ) single point in VASP, after a rough start in RPBE, 6 runs (105 to 130 atoms): 159 to 411 s each on 32 vCPUs (AMD EPYC, Intel Xeon).", "r²SCAN+rVV10 force constants by finite differences in VASP, 6 runs (105 to 130 atoms): 1,238 to 5,139 s each on 32 vCPUs (AMD EPYC, Intel Xeon).", "r²SCAN+rVV10 force constants by finite differences in VASP, 2 runs (22 to 25 atoms): 1,706 to 5,791 s each on 8 vCPUs (AMD EPYC)."]}